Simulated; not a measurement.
{"formula": "Ni(OH)2", "space_group": "P-3m1", "property": "surface energy and band edges", "of": {"face": "(1 0 -1 0)", "termination": "OH, with Ni at 0.90 Å beneath it as cut"}, "method": {"name": "r²SCAN+U+rVV10 (U = 2.4 eV on Ni) on a slab, with HSE06 for the band edges that are marked so", "program": "dft", "known_error": "Magnets with a gap are untested, and on ten faces of other crystals ionisation energies were on average 0.8 eV too low in r²SCAN and 0.4 eV off in HSE06, and up to 1.7 and 1.1 too low. No slab in those tests had a U."}, "notes": ["The slab was started in the crystal's magnetic order, and no other was tried at the face.", "The band edges are the crystal's own, and leave out the face's states in the gap.", "Layers, chains or molecules can stay where the learned potential left them, with forces under the limit, so the outer atoms' moves are unsure.", "The moments are sizes, for each element's outermost atoms, however deep those lie. Each is within a sphere whose radius is about 0.4 of its atom's shortest bond, so a change in that bond at the face changes the value by that alone.", "The cut breaks 14.3 Ni–O (2.07 Å) bonds per nm², for the two new faces together.", "With a U, the d or f electrons at a face may have several states, and no other was sought.", "The slab is bare and stoichiometric. A learned potential (PET-OMat) chose its cut and starting positions, from which r²SCAN+U+rVV10 relaxed it, with its middle held. A reconstruction may have been missed.", "The remaining notes are on the crystal's structure and ground state.", "In our tests on oxides of divalent Mn or Ni, the gap in r²SCAN with a U was mostly too narrow, by up to 1.8 eV.", "r²SCAN+U+rVV10 can choose the wrong magnetic order, or give one to a crystal that really has none."], "caution": "Some of these results are doubtful; see the notes after them.", "values": {"surface_energy_J_per_m2": 0.83, "ionisation_energy_eV": 4.21, "electron_affinity_eV": 0.55, "ionisation_energy_hse06_eV": 4.85, "electron_affinity_hse06_eV": -0.03, "gap_at_face_eV": 2.73, "filled_surface_states_above_valence_top_eV": 0.14, "empty_surface_states_below_conduction_bottom_eV": 0.8, "tensile_surface_stress_averaged_over_directions_N_per_m": 1.0, "outer_atoms_move_out_from_slab_middle_A": {"H": 0.68, "O": -0.17}, "moment_within_spheres_of_topmost_atoms_μB": {"Ni": 1.68}, "their_moment_within_spheres_in_the_crystal_μB": {"Ni": 1.72}}, "structure": {"cell": {"a": 3.124, "c": 4.474}, "sites": [["Ni", "1a", 0, 0, 0], ["O", "2d", "1/3", "2/3", 0.2267], ["H", "2d", "1/3", "2/3", 0.4421]], "relaxed_in": "r²SCAN+U+rVV10 (U = 2.4 eV on Ni)", "starting_structure": "a calculated one from the Materials Project", "slab": {"atoms": 60, "thickness_A": 16.2, "surface_cell": {"a": 3.12, "b": 8.95, "gamma": 90.0}}}, "ground_state": {"method": "r²SCAN+U+rVV10", "program": "dft", "energy_above_hull_meV_per_atom": 0, "magnetic_order": "antiferromagnetic"}, "notes_on_the_results": {"notes": ["The lowest of the face's empty states lies only 1.34 eV under the vacuum level, and so may reach well outside the face."]}, "run_times": {"this_property": ["The learned potential PET-OMat, first guess at the structure, which DFT may not use (10 atoms): 14 s on 4 vCPUs (AMD EPYC).", "The learned potential PET-OMat, screening and relaxations of candidate slabs, 3 runs (at most 96 atoms): from 3.0 min (1 face) to 6.3 min (12 faces) on 16 vCPUs (AMD EPYC), summing to 14 min.", "r²SCAN+U+rVV10 relaxation in a fixed cell, 8 runs (spin-polarised, cell with vacuum): from 9 s (20 atoms, 36 k-points, 4 steps) to 89 s (120 atoms, 6 k-points, 4 steps) on 16 vCPUs (AMD EPYC), summing to 6.2 min.", "r²SCAN+U+rVV10 single point, 4 runs (spin-polarised): from 7 s (10 atoms, 147 k-points) to 15 s (20 atoms, 49 k-points, cell with vacuum) on 4 vCPUs, summing to 44 s.", "r²SCAN+U+rVV10 single point, 11 runs (spin-polarised): from 9 s (30 atoms, 49 k-points, cell with vacuum) to 1.9 min (120 atoms, 14 k-points, cell with vacuum) on 16 vCPUs, summing to 7.7 min.", "r²SCAN+U+rVV10 single point with band energies, 4 runs (spin-polarised, cell with vacuum): from 13 s (30 atoms, 49 k-points, bands at 19 k-points) to 3.8 min (120 atoms, 14 k-points, bands at 16 k-points) on 16 vCPUs (AMD EPYC), summing to 6.9 min.", "r²SCAN+U+rVV10 single point with band energies, 2 runs (10 atoms, bands at 1 k-point, spin-polarised): 7 s (144 k-points) and 8 s (72 k-points) on 4 vCPUs (AMD EPYC).", "HSE06 single point with band energies (10 atoms, 72 k-points, bands at 1 k-point, spin-polarised): 8 s on 16 vCPUs (AMD EPYC).", "HSE06 single point, 4 runs (spin-polarised, cell with vacuum): from 34 s (20 atoms, 16 k-points) to 3.7 min (80 atoms, 4 k-points) on 16 vCPUs (AMD EPYC), summing to 9.2 min.", "Together these used 12 vCPU-hours.", "These runs were for 4 cuts of its faces together."]}}